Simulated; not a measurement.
{"formula": "Cs2NaTbCl6", "space_group": "Fm-3m", "property": "Seebeck coefficient against doping and temperature", "of": {"carriers": "electrons"}, "method": {"name": "Boltzmann equation at a constant relaxation time, on HSE06's bands without spin–orbit coupling, as our own script fitted them to its levels and r²SCAN's", "program": "Our DFT code and BoltzTraP2 26.3.1", "known_error": "In our only tests with gaps over 1 eV in r²SCAN, on three oxides and TiCoSb, whose gaps reach 2.2 eV, it fell short of all 14 measured coefficients, typically by a third. Those tests were with spin–orbit coupling."}, "notes": ["BoltzTraP2 interpolated the bands from 41 k-points that symmetry leaves distinct, and misses further points near the edges by about 2 meV.", "Each mass is that of one parabolic band with as many electrons and the same conductivity or Seebeck coefficient.", "While one sign of carrier conducts, the coefficient depends on how the relaxation time changes with energy, and not on its length. The second set of values has scattering in proportion to the density of states, which in doped crystals missed measurements by more, nearly always falling short, and sometimes had the wrong sign.", "Doping only moves the Fermi level in the static crystal's bands, which is crude at 10²¹ per cm³. Phonon drag and polarons are left out, and whether the crystal can be so doped or so heated isn't calculated.", "The remaining notes are on the crystal's structure and ground state.", "Tb is calculated as trivalent, with its 4f electrons held in the core, so their moment and levels are left out. Its PAW file is pslibrary's, regenerated with an added f projector that was set by agreement with VASP.", "The gap in r²SCAN+rVV10 is usually too narrow, but the 4f levels that are left out, above all Pr's and Tb's, can really lie inside a wide gap, and make the real one narrower still."], "caution": "Some of these results are doubtful; see the notes after them.", "values": {"net_doping_per_cm3": [1e+18, 1e+19, 1e+20, 1e+21], "seebeck_coefficient_microvolt_per_K": {"300 K": [-646, -448, -255, -100], "600 K": [-741, -543, -346, -162], "900 K": [-788, -590, -392, -199]}, "seebeck_coefficient_with_scattering_by_density_of_states_microvolt_per_K": {"300 K": [-584, -387, -196, -47], "600 K": [-676, -478, -281, -103], "900 K": [-736, -538, -341, -157]}, "conductivity_over_relaxation_time_1e18_per_ohm_m_s": {"300 K": [0.019, 0.19, 1.9, 16], "600 K": [0.016, 0.16, 1.5, 14], "900 K": [0.012, 0.12, 1.2, 11]}, "fermi_level_above_the_conduction_band_bottom_eV": {"300 K": [-0.13, -0.07, 0.0, 0.1], "600 K": [-0.32, -0.2, -0.08, 0.06], "900 K": [-0.54, -0.36, -0.18, 0.02]}, "conductivity_mass_in_electron_masses": {"300 K": [1.5, 1.5, 1.5, 1.7], "600 K": [1.8, 1.8, 1.8, 2.0], "900 K": [2.3, 2.3, 2.3, 2.5]}, "seebeck_mass_in_electron_masses": {"300 K": [3.3, 3.3, 3.3, 3.6], "600 K": [3.4, 3.4, 3.4, 3.4], "900 K": [3.3, 3.3, 3.3, 3.2]}, "highest_power_factor_over_relaxation_time_1e10_W_per_m_K2_s": {"300 K": 17, "600 K": 36, "900 K": 45}, "doping_at_that_power_factor_per_cm3": {"300 K": 6e+20, "600 K": 1e+21, "900 K": 1e+21}, "seebeck_coefficient_at_that_power_factor_microvolt_per_K": {"300 K": -129, "600 K": -165, "900 K": -199}, "gap_of_these_bands_eV": 6.55}, "structure": {"cell": {"a": 10.658}, "sites": [["Cs", "8c", 0.25, 0.25, 0.25], ["Na", "4a", 0, 0, 0], ["Tb", "4b", 0.5, 0.5, 0.5], ["Cl", "24e", 0.2535, 0, 0]], "relaxed_in": "r²SCAN+rVV10", "starting_structure": "a calculated one from the Materials Project"}, "ground_state": {"method": "r²SCAN+rVV10", "program": "our DFT code", "energy_above_hull_meV_per_atom": 0, "magnetic_order_without_4f_moments": "none"}, "notes_on_the_results": {"notes": ["The bands are r²SCAN's, corrected by a fit to HSE06's own levels at 42 k-points. Near the edges the fit misses a point that is left out of it by about 2 meV, on average.", "The bands have a gap of 6.55 eV, against a gap of 5.69 eV in r²SCAN. The 4f electrons of Tb are held in the core. That leaves out their moments, which would scatter the carriers, and their levels, which may lie in the gap and trap them.", "Within 0.3 eV of their bottom, the conduction bands have minima at Γ (one valley, shared by 3 bands).", "These bands leave out spin–orbit coupling, which our DFT code can't give with the PAW files that we made to hold 4f in the core. It would change the coefficient wherever it splits or moves a band's edge, and may well split the electrons', which several bands share. In VASP's r²SCAN, the bands have a gap of 5.64 eV with it, and a gap of 5.72 eV without.", "The highest power factor is sought among the dopings of 10¹⁷ to 10²¹ per cm³ that give the coefficient the carriers' own sign, and leave the Fermi level within 0.5 eV of the gap. At 900 K it is still rising at one of those limits."]}, "run_times": {"this_property": ["Our DFT code, r²SCAN single point, 2 runs (10 atoms): 5 s (3×3×3 k-mesh) and 7 s (5×5×5 k-mesh) on 4 vCPUs (AMD EPYC).", "Our DFT code, r²SCAN single point with band energies, 5 runs (10 atoms, 3×3×3 k-mesh): from 5 s (bands at 2 k-points) to 15 s (bands at 51 k-points) on 4 vCPUs (AMD EPYC), summing to 41 s.", "Gaussian-process model of a hybrid's correction to the bands, 3 runs: 1 to 2 s each on 4 vCPUs (Intel Xeon), summing to 4 s.", "Our DFT code, HSE06 single point with band energies, 2 runs (10 atoms, 16 k-points, light settings): 62 s (bands at 11 k-points) and 96 s (bands at 28 k-points) on 16 vCPUs (AMD EPYC).", "BoltzTraP2, band interpolation and Boltzmann transport (10 atoms, 17 bands, 41 irreducible k-points): 6 s on 4 vCPUs (Intel Xeon).", "BoltzTraP2, band interpolation and search for valleys (10 atoms, 17 bands, 41 irreducible k-points): 3 s on 4 vCPUs (Intel Xeon).", "Together these used 47 vCPU-minutes."]}}